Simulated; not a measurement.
{"formula": "FeGa3", "space_group": "P4_2/mnm", "property": "surface energy and band edges", "of": {"face": "(1 1 1)", "termination": "half a plane of Ga, with Ga at 0.17 Å beneath it as cut"}, "method": {"name": "r²SCAN on a slab", "program": "dft", "known_error": "In our r²SCAN tests on ten faces, ionisation energies were 0.8 eV too low on average and up to 1.7 (MgO and ZnO), and seven faces' affinities 0.4 eV off on average and up to 1.2; the surface energy is untested."}, "notes": ["The slab has no spin, so any moment that Fe would take up at the face is left out.", "The band edges given are the crystal's own.", "The surface stress is rough: in our test on one face of a metal, it went from 0.8 to 1.9 N/m with the mesh and the thickness.", "The cut leaves half of one plane on each side, and a face that ends in a whole plane can have very different values.", "The cut breaks 21.9 Ga–Ga (2.72 to 3.07 Å), 14.6 Fe–Ga (2.33 to 2.47 Å) and 1.5 Fe–Fe (2.75 Å) bonds per nm², for the two new faces together.", "The slab is bare and stoichiometric. A learned potential (PET-OMat) chose its cut and starting positions, from which r²SCAN relaxed it, with its middle held. A reconstruction may have been missed.", "The remaining notes are on the crystal's structure and ground state.", "In an intermetallic compound, boride, carbide or silicide of a transition metal, the gap in r²SCAN can be too wide as well as too narrow."], "caution": "Some of these results are doubtful; see the notes after them.", "structure": {"cell": {"a": 6.185, "c": 6.495}, "sites": [["Fe", "4f", 0.157, 0.157, 0], ["Ga", "4c", 0, 0.5, 0], ["Ga", "8j", 0.3447, 0.3447, 0.2637]], "relaxed_in": "r²SCAN", "starting_structure": "a measured one from the Crystallography Open Database", "slab": {"atoms": 160, "thickness_A": 18.1, "surface_cell": {"a": 8.75, "b": 15.66, "gamma": 90.0}}}, "values": {"surface_energy_J_per_m2": 1.41, "ionisation_energy_eV": 4.68, "electron_affinity_eV": 4.07, "work_function_eV": 4.32, "gap_at_face_eV": 0.0, "tensile_surface_stress_averaged_over_directions_N_per_m": 2.0, "outer_atoms_move_out_from_slab_middle_A": {"Ga": -0.14}}, "ground_state": {"method": "r²SCAN", "program": "dft", "energy_above_hull_meV_per_atom": 0, "magnetic_order": "none"}, "notes_on_the_results": {"notes": ["Relaxing moves Ga atoms by up to 1.4 Å, so the values are of a face that has rearranged, and may no longer end as it was cut.", "The face has states of its own at the Fermi level. Moments or a larger reconstruction could open a gap and lower the energy.", "HSE06 wasn't run on this slab, and so gives no band edges, but it gives the crystal a gap of 0.97 eV.", "Another cut of this face gives 1.39 J/m², as the mean of its two sides."]}, "run_times": {"this_property": ["The learned potential PET-OMat, first guess at the structure, which DFT may not use (16 atoms): 9 s on 4 vCPUs (Intel Xeon).", "The learned potential PET-OMat, screening and relaxations of candidate slabs, 3 runs (at most 128 atoms): from 57 s (1 face) to 10 min (13 faces) on 16 vCPUs, summing to 13 min.", "r²SCAN single point, 26 runs: from 24 s (32 atoms, 90 k-points) to 71 min (96 atoms, 49 k-points, cell with vacuum) on 16 vCPUs, summing to 5.0 h.", "r²SCAN single point, 2 runs (16 atoms): 10 s (150 k-points) and 42 s (160 k-points) on 4 vCPUs (AMD EPYC).", "r²SCAN single point, 4 runs (cell with vacuum): from 14 min (96 atoms, 45 k-points) to 2.3 h (160 atoms, 28 k-points) on 32 vCPUs (AMD EPYC), summing to 3.4 h.", "r²SCAN relaxation in a fixed cell, 14 runs (cell with vacuum): from 13 min (48 atoms, 25 k-points, 6 steps) to 1.9 h (96 atoms, 18 k-points, 6 steps) on 16 vCPUs, summing to 9.0 h.", "r²SCAN relaxation in a fixed cell (160 atoms, 15 k-points, cell with vacuum, 6 steps): 64 min on 32 vCPUs (AMD EPYC).", "HSE06 single point with band energies (16 atoms, 54 k-points, bands at 3 k-points): 81 s on 16 vCPUs (AMD EPYC).", "r²SCAN single point with band energies, 2 runs (16 atoms, bands at 1 k-point): 8 s (54 k-points) and 11 s (5×5×5 k-mesh) on 4 vCPUs (AMD EPYC).", "r²SCAN single point with band energies (160 atoms, 28 k-points, bands at 14 k-points, cell with vacuum): 2.4 h on 32 vCPUs (AMD EPYC).", "HSE06 single point (48 atoms, 9 k-points, cell with vacuum): 2.0 h on 16 vCPUs (AMD EPYC).", "HSE06 single point, 3 runs (64 atoms, cell with vacuum): from 90 min (9 k-points) to 2.8 h (8 k-points) on 32 vCPUs (AMD EPYC), summing to 6.8 h.", "HSE06 single point, with its SCF unconverged (64 atoms, 8 k-points, cell with vacuum): 26 min on 32 vCPUs (AMD EPYC).", "Together these used 712 vCPU-hours.", "These runs were for 6 cuts of its faces together."]}}